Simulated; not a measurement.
{"formula": "Ce2Br2Cl3", "space_group": "C2/m", "property": "magnetic ground state among collinear orders", "method": {"name": "r²SCAN+U (U = 1 eV on Ce)", "program": "dft", "known_error": "On oxides and halides of Ce and uranium we have tested it on only two measured magnets, which are too few to give its error."}, "notes": ["The moments are spins alone, and a site's is that within a sphere whose radius is about 0.4 of its atom's shortest bond.", "In our tests on UO₂, CeO₂ and CeF₃, the gap in r²SCAN+U was about 1 to 3 eV too narrow (against the measured gaps in Chen and Kaltsoyannis, J. Phys. Chem. C 126, 11426, 2022; Lukens et al., Chemical Science, 2023; and Itoh et al., Journal of Luminescence, 2009)."], "caution": "Some of these results are doubtful; see the notes after them.", "values": {"magnetic_order": "antiferromagnetic", "kind_of_order_is_decided_in_this_method": true, "net_moment_μB_per_formula_unit": 0.0, "site_moments_μB": {"Ce": [1.35, -1.35]}, "list_of_orders": [{"order": "the ground state's order (spins opposed in all of the Ce–Ce pairs at 4.47 Å, half at 4.86 Å, half at 5.24 Å, all at 6.00 Å, half at 6.04 Å, all at 6.72 Å and none at 7.42 Å)", "energy_meV_per_magnetic_atom": -1.9}, {"order": "spins opposed in all of the Ce–Ce pairs at 4.47 Å, half at 4.86 Å, half at 5.24 Å, all at 6.00 Å, half at 6.04 Å, all at 6.72 Å and all at 7.42 Å", "energy_meV_per_magnetic_atom": -1.8}, {"order": "spins opposed in all of the Ce–Ce pairs at 4.47 Å, half at 4.86 Å, half at 5.24 Å, all at 6.00 Å, half at 6.04 Å, none at 6.72 Å and all at 7.42 Å", "energy_meV_per_magnetic_atom": -1.8}, {"order": "spins opposed in all of the Ce–Ce pairs at 4.47 Å, half at 4.86 Å, half at 5.24 Å, all at 6.00 Å, half at 6.04 Å, none at 6.72 Å and none at 7.42 Å", "energy_meV_per_magnetic_atom": -1.8}, {"order": "parallel spins", "energy_meV_per_magnetic_atom": 0}]}, "structure": {"cell": {"a": 11.225, "b": 4.473, "c": 8.153, "beta": 111.09}, "sites": [["Ce", "4i", 0.3435, 0, 0.7819], ["Br", "4i", 0.3488, 0, 0.1859], ["Cl", "2a", 0, 0, 0], ["Cl", "4i", 0.1307, 0, 0.4376]], "relaxed_in": "r²SCAN+U (U = 1 eV on Ce)", "starting_structure": "a calculated one from the Alexandria database"}, "ground_state": {"method": "r²SCAN+U", "program": "dft", "energy_above_hull_meV_per_atom": 0}, "notes_on_the_results": {"notes": ["By their coarse meshes of k-points, the list's energies can be several meV off.", "Spins are parallel out to 4.00 Å, and opposed in all of the Ce–Ce pairs at 4.47 Å and in half at 4.86 Å. The spins form alternating (1 1 −1) layers, 3.9 Å apart. The pairs that Cl bridges at over 140° are Ce–Cl–Ce at 6.00 Å (180°), all opposed.", "This is the lowest state found from 21 collinear starts. The list's distances and energies, per Ce, are from rougher runs with fewer k-points, on the structure relaxed from parallel spins. With the full k-points, and relaxed only where that promised a gain, this state lies 1.8 meV per Ce below parallel spins. Relaxing this order promised next to no gain, so its structure is the one to which the parallel start relaxed. The list leaves out further states, from +0.5 up.", "The electrons with a U may settle in several states, and this is the lowest that a search found in this cell. The moment on Ce is the spin alone, without the orbital moment, which opposes the spin and is usually larger. A run that starts from free atoms' orbitals, with high parallel spins, ends instead in another insulating state. That lies 12 meV per atom above the lowest state that a search of the orbitals finds, with both on a starting guess that a learned potential had relaxed and DFT hadn't."]}}